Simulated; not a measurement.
{"formula": "Li2MgI2Br2", "space_group": "Cmmm", "property": "spin–orbit splittings at the band edges", "method": {"name": "r²SCAN with spin–orbit coupling", "program": "dft", "known_error": "In our tests on 11 semiconductors with no atom heavier than tellurium, r²SCAN's split-off energies were typically 5% under the measured ones (in Carrier and Wei, arXiv:cond-mat/0403409), while its gaps are usually too narrow, and its spin splittings have had only one test against measurement (Sakano et al., arXiv:1205.3005)."}, "notes": ["The bands, and so the gap, were made self-consistent with spin–orbit coupling, with no atom moved.", "The crystal has an inversion, which with time reversal keeps every level twofold, so no band's spins are split.", "Coordinates of k are in the reciprocal axes of the conventional cell.", "The remaining notes are on the crystal's structure and ground state.", "The gap of a halide in r²SCAN+rVV10 is typically 25 to 35% too narrow, by our tests.", "With spin–orbit coupling a gap in r²SCAN+rVV10 is usually too narrow, so it needn't be nearer the real one than the gap without."], "values": {"r²SCAN_gap_without_the_coupling_eV": 4.22, "r²SCAN_gap_with_the_coupling_eV": 3.96, "valence_top_at": "Γ", "conduction_bottom_at": "zone-boundary point k = (0, 1, 0.5)", "valence_spin_splitting_meV": 0, "valence_spin_splitting_coefficient_α_eV_Å": 0, "conduction_spin_splitting_meV": 0, "conduction_spin_splitting_coefficient_α_eV_Å": 0}, "structure": {"cell": {"a": 7.982, "b": 11.608, "c": 4.016}, "sites": [["Li", "4e", 0.25, 0.25, 0], ["Mg", "2c", 0.5, 0, 0.5], ["I", "4g", 0.242, 0, 0], ["Br", "4j", 0, 0.2675, 0.5]], "relaxed_in": "r²SCAN+rVV10", "starting_structure": "a calculated one, made by putting other elements into a structure from the Materials Project or the Crystallography Open Database and relaxing it with the learned potential PET-OMat"}, "ground_state": {"method": "r²SCAN+rVV10", "program": "dft", "energy_above_hull_meV_per_atom": 19, "magnetic_order": "none"}, "notes_on_the_results": {"notes": ["Without the coupling, neither edge is a threefold level that lies clear of the other bands, so no split-off energy is given."]}, "run_times": {"this_property": ["r²SCAN single point, 2 runs (7 atoms): 6 s (54 k-points) and 14 s (224 k-points) on 4 vCPUs (Intel Xeon).", "r²SCAN single point with band energies, 2 runs (7 atoms, 54 k-points): 11 s (bands at 11 k-points) and 15 s (bands at 74 k-points) on 4 vCPUs (Intel Xeon).", "r²SCAN+SOC single point with band energies (7 atoms, 54 k-points, with a search for the band edges over many further k-points): 5 s on 16 vCPUs (Intel Xeon).", "Together these used 4.4 vCPU-minutes."]}}